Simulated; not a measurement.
{"formula": "LaRh2SnP", "space_group": "P4/nmm", "property": "electric field gradients and quadrupole couplings", "method": {"name": "r²SCAN", "program": "dft", "known_error": "In our tests on 74 crystals, 83 quadrupole couplings of various elements lay typically 10% from the measured ones, and within 25% four times in five, though small ones can be far off."}, "notes": ["The gradients are for atoms at rest. Vzz is the tensor's principal value of largest size. A coupling is the size of eQVzz/h, for the isotope's tabulated quadrupole moment Q (Stone, IAEA, INDC(NDS)-0833, 2021). A site's number counts its element's sites in the structure's order.", "Spin–orbit coupling is left out, which can move the gradients at and beside Sn. In our tests it moved some heavy elements' by next to nothing, and Bi's in Bi₂Se₃ by over half."], "caution": "Some of these results are doubtful; see the notes after them.", "values": {"sites": {"La": {"Vzz_1e21_V_per_m2": -4.36, "asymmetry": 0.0, "Vzz_axis": "along c (towards a neighbouring Rh)", "isotope": "139La", "quadrupole_coupling_size_MHz": 21.7, "highest_NQR_line_MHz": 4.65}, "Rh1": {"Vzz_1e21_V_per_m2": -0.29, "asymmetry": 0.0}, "Rh2": {"Vzz_1e21_V_per_m2": -2.36, "asymmetry": 0.0}, "Sn": {"Vzz_1e21_V_per_m2": -2.17, "asymmetry": 0.0}, "P": {"Vzz_1e21_V_per_m2": -3.13, "asymmetry": 0.0}}}, "structure": {"origin_choice": 2, "cell": {"a": 4.413, "c": 10.083}, "sites": [["La", "2c", 0.25, 0.25, 0.2777], ["Rh", "2a", 0.75, 0.25, 0], ["Rh", "2c", 0.25, 0.25, 0.5914], ["Sn", "2c", 0.25, 0.25, 0.8604], ["P", "2b", 0.75, 0.25, 0.5]], "relaxed_in": "r²SCAN", "starting_structure": "a calculated one from the Open Quantum Materials Database"}, "ground_state": {"method": "r²SCAN", "program": "dft", "energy_above_hull_meV_per_atom": 21, "magnetic_order": "none"}, "notes_on_the_results": {"notes": ["At Rh1, Rh2, Sn and P, a coarser mesh of k-points may change the gradient by up to a quarter, or by 0.04 × 10²¹ V/m² where it is small."]}, "run_times": {"this_property": ["r²SCAN single point with electric field gradients (10 atoms, 2,028 k-points): 15 s on 16 vCPUs (Intel Xeon).", "r²SCAN single point with electric field gradients (10 atoms, 968 k-points): 38 s on 4 vCPUs (Intel Xeon).", "Together these used 6.5 vCPU-minutes."]}}